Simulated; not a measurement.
{"formula": "Na2CeNpCl8", "space_group": "P-1", "property": "band gap", "method": {"name": "HSE06, without phonons or spin–orbit coupling", "program": "dft", "known_error": "We have no test on such magnets, and in our tests on four magnetic dioxides of actinides HSE06 missed the measured gap by 0.3 eV on average."}, "notes": ["Spin–orbit coupling, which is left out, splits a partly filled f shell, and may change this gap markedly.", "The remaining notes are on the crystal's structure and ground state.", "A partly filled 5f shell has several states in r²SCAN, and a calculation can end in one that is up to 0.1 eV per atom above the lowest, with another gap and another ranking of the magnetic orders.", "The ground state's moments on neptunium are the spins alone, without the orbital moments that spin–orbit coupling brings. The real moments on neptunium, and their order, may be quite different, or they may vanish.", "An order of f orbitals can distort a crystal far more here than it really does.", "r²SCAN puts the filled 5f levels of neptunium too high and the empty ones too low, so the real gap may be much wider than r²SCAN's, as it was by 1.5 to 2 eV in our tests of three dioxides.", "r²SCAN+U can choose the wrong magnetic order, or give one to a crystal that really has none."], "caution": "The crystal's structure or ground state is in some doubt; see the notes after the results.", "structure": {"cell": {"a": 6.355, "b": 6.53, "c": 8.577, "alpha": 90.57, "beta": 90.61, "gamma": 92}, "sites": [["Na", "2i", 0.499, 0.4984, 0.749], ["Ce", "1a", 0, 0, 0], ["Np", "1b", 0, 0, 0.5], ["Cl", "2i", 0.2198, 0.8333, 0.7482], ["Cl", "2i", 0.2246, 0.8391, 0.2527], ["Cl", "2i", 0.2718, 0.3275, 0.4954], ["Cl", "2i", 0.2738, 0.3281, 0.9983]], "relaxed_in": "r²SCAN+U (U = 1 eV on Ce)", "starting_structure": "a calculated one from the Alexandria database"}, "values": {"band_gap_eV": 3.47, "gap_type": "direct", "valence_top_at": "Γ", "conduction_bottom_at": "Γ", "least_direct_gap_eV": 3.47, "band_gap_with_spin_orbit_eV": null, "sizes_of_the_largest_moments_within_atomic_spheres_μB": {"Np": 3.68, "Ce": 0.98}}, "ground_state": {"method": "r²SCAN+U", "program": "dft", "energy_above_hull_meV_per_atom": 59, "band_gap_eV": 1.37, "band_gap_with_spin_orbit_eV": 1.14, "magnetic_order": "ferromagnetic", "kind_of_order_is_decided_in_this_method": false}, "notes_on_the_results": {"notes": ["Both edges belong to the majority spin.", "HSE06 with spin–orbit coupling isn't set up here for magnets. The change that the coupling makes in r²SCAN+U would leave a gap of 3.24 eV, but what it does to this partly filled shell there needn't hold in HSE06.", "The remaining notes are on the crystal's structure and ground state.", "The magnetic order is undecided, since the lowest states are too close to rank with confidence."]}, "run_times": {"this_property": ["HSE06 single point with band energies, 2 runs (12 atoms, 24 k-points, bands at 5 k-points, spin-polarised): 8.2 to 8.9 min each on 16 vCPUs (Intel Xeon).", "PBEsol+U single point, 2 runs (12 atoms, 8 k-points, spin-polarised): 16 s to 3.6 min each on 4 vCPUs (Intel Xeon).", "PBEsol+U search for the lowest filling of the orbitals (12 atoms, 8 k-points, spin-polarised, light settings): 1.8 min on 4 vCPUs (Intel Xeon).", "Together these used 4.9 vCPU-hours."]}}